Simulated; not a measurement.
{"series": "(CH3)3CNH* → CH3C(CH3)NH* + CH3*, on the clean faces of conductors", "what_changes": "the face", "about": "These values are gathered from the members' own records, and the series may have further members that aren't given here. A pair of members is compared in the methods that have both. The methods disagree on it if two put it in opposite orders, each by more than any stated margin, and it's otherwise too close to tell if one is within that margin. Signs are counted likewise. A percentage is null where the mean size is within the margin. Agreement between methods doesn't show that they're right.", "quantities": [{"quantity": "the reaction's energy, in eV", "methods_and_checks": ["Plane-wave PAW DFT. rev-vdW-DF2 made the structures and vibrations, from starts that learned potentials proposed, and r²SCAN+rVV10, optB88-vdW and RPBE are single points on those structures. optB88-vdW is close kin to rev-vdW-DF2, so their agreement shows little, and RPBE has no dispersion, so it binds large fragments too weakly. A star marks what is adsorbed. Each fragment is alone in its cell on a clean face, where a film that grows is crowded and rough. Energies are electronic, with no zero-point energy unless they say so. Against 9 binding energies of H, O and small molecules on Ru, Rh and Ir, derived from measurements, the mean absolute error was 0.33 eV (29% of the mean size) in rev-vdW-DF2, 0.49 (43%) in r²SCAN+rVV10, 0.33 (29%) in optB88-vdW and 0.29 (25%) in RPBE. In rev-vdW-DF2, all of them were too strong. RPBE's error is mostly that of NH₃ and two alkanes, which it binds too weakly or not at all. In rev-vdW-DF2, 7 differences between them of over 0.2 eV (0.61 on average) were 25% off, and 100% had the right sign. So rev-vdW-DF2 missed our pass mark (0.2 eV and 25%, with differences under 50% off and 85% right in sign). Trends between faces are barely tested. No measured case had a halogen, a precursor or a large ligand, or was on Mo or a compound."], "members": [{"member": "HfN(100)", "rev-vdW-DF2": 0.05, "r²SCAN+rVV10": -0.26, "optB88-vdW": -0.11, "RPBE": 0.03}, {"member": "TiN(100)", "rev-vdW-DF2": 0.7, "r²SCAN+rVV10": 0.71, "optB88-vdW": 0.67, "RPBE": 0.56}], "agreement": {"margin": 0.05, "all methods but RPBE": {"on_each_member's_sign": {"agree": 1, "disagree": 0, "too_close_to_tell": 1}, "on_each_pair's_order": {"agree": 1, "disagree": 0}}, "all methods": {"on_each_member's_sign": {"agree": 1, "disagree": 0, "too_close_to_tell": 1}, "on_each_pair's_order": {"agree": 1, "disagree": 0}}, "r²SCAN+rVV10 against rev-vdW-DF2": {"on_each_member's_sign": {"agree": 1, "disagree": 0, "too_close_to_tell": 1}, "on_each_pair's_order": {"agree": 1, "disagree": 0}, "mean_difference": -0.15, "mean_absolute_difference_as_percent_of_the_mean_size": 42.7, "mean_absolute_difference_in_changes_between_members_as_percent_of_their_mean_size": 49.2}, "optB88-vdW against rev-vdW-DF2": {"on_each_member's_sign": {"agree": 1, "disagree": 0, "too_close_to_tell": 1}, "on_each_pair's_order": {"agree": 1, "disagree": 0}, "mean_difference": -0.095, "mean_absolute_difference_as_percent_of_the_mean_size": 25.3, "mean_absolute_difference_in_changes_between_members_as_percent_of_their_mean_size": 20.0}, "RPBE against rev-vdW-DF2": {"on_each_member's_sign": {"agree": 1, "disagree": 0, "too_close_to_tell": 1}, "on_each_pair's_order": {"agree": 1, "disagree": 0}, "mean_difference": -0.08, "mean_absolute_difference_as_percent_of_the_mean_size": 21.3, "mean_absolute_difference_in_changes_between_members_as_percent_of_their_mean_size": 18.5}}}, {"quantity": "the barrier, as the rise from the reactants to the highest of them, the top and the products, in eV", "methods_and_checks": ["Plane-wave PAW DFT. rev-vdW-DF2 made the structures and vibrations, from starts that learned potentials proposed, and r²SCAN+rVV10, optB88-vdW and RPBE are single points on those structures. optB88-vdW is close kin to rev-vdW-DF2, so their agreement shows little, and RPBE has no dispersion, so it binds large fragments too weakly. A star marks what is adsorbed. Each fragment is alone in its cell on a clean face, where a film that grows is crowded and rough. Energies are electronic, with no zero-point energy unless they say so. Against 15 barriers of small molecules on Ru, Rh, Ir and NiAl, derived from measurements (three are those of functionals that match molecular beams, one of them RPBE), the mean absolute error was 0.41 eV (46% of the mean size) in rev-vdW-DF2, 0.50 (55%) in r²SCAN+rVV10, 0.35 (39%) in optB88-vdW and 0.16 (18%) in RPBE. On average rev-vdW-DF2 put the 7 from the gas 0.56 eV (77%) too low, the 5 splittings on the surface 0.29 eV (31%) too low and the 3 recombinations 0.28 eV (22%) too high. In rev-vdW-DF2, 29 differences between them of over 0.2 eV (0.87 on average) were 58% off, and 86% had the right sign. So rev-vdW-DF2 missed our pass mark (0.2 eV and 25%, with differences under 50% off and 85% right in sign). RPBE met it. Trends between faces are barely tested. No measured case had a halogen, a precursor or a large ligand, or was on Mo or a silicide."], "members": [{"member": "HfN(100)", "rev-vdW-DF2": 1.37, "r²SCAN+rVV10": 1.42, "optB88-vdW": 1.35, "RPBE": 1.45}, {"member": "TiN(100)", "rev-vdW-DF2": 1.54, "r²SCAN+rVV10": 1.6, "optB88-vdW": 1.53, "RPBE": 1.64}], "agreement": {"margin": 0.05, "all methods but RPBE": {"on_each_member's_sign": {"agree": 2, "disagree": 0}, "on_each_pair's_order": {"agree": 1, "disagree": 0}}, "all methods": {"on_each_member's_sign": {"agree": 2, "disagree": 0}, "on_each_pair's_order": {"agree": 1, "disagree": 0}}, "r²SCAN+rVV10 against rev-vdW-DF2": {"on_each_member's_sign": {"agree": 2, "disagree": 0}, "on_each_pair's_order": {"agree": 1, "disagree": 0}, "mean_difference": 0.055, "mean_absolute_difference_as_percent_of_the_mean_size": 3.8, "mean_absolute_difference_in_changes_between_members_as_percent_of_their_mean_size": 5.9}, "optB88-vdW against rev-vdW-DF2": {"on_each_member's_sign": {"agree": 2, "disagree": 0}, "on_each_pair's_order": {"agree": 1, "disagree": 0}, "mean_difference": -0.015, "mean_absolute_difference_as_percent_of_the_mean_size": 1.0, "mean_absolute_difference_in_changes_between_members_as_percent_of_their_mean_size": 5.9}, "RPBE against rev-vdW-DF2": {"on_each_member's_sign": {"agree": 2, "disagree": 0}, "on_each_pair's_order": {"agree": 1, "disagree": 0}, "mean_difference": 0.09, "mean_absolute_difference_as_percent_of_the_mean_size": 6.2, "mean_absolute_difference_in_changes_between_members_as_percent_of_their_mean_size": 11.8}}}]}